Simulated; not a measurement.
{"formula": "BaSr2RhIn", "space_group": "P4/mmm", "property": "orbital make-up of the electronic states", "method": {"name": "r²SCAN, with Löwdin's projections of the states", "program": "our DFT code", "known_error": "In our tests on 61 crystals, our DFT code and VASP agreed within 0.05 eV on a centre and 1 point on a share nine times in ten, but another choice of orbitals often changes a share by 10 to 60% of itself, and typically moves a centre by 0.1 eV, or by 0.3 for an early metal's d and 0.7 for a metal's p."}, "notes": ["Our DFT code projects the states on free atoms' orbitals, made orthogonal by Löwdin's method, and our own script averages over energy, so counts and shares are approximate.", "A shell's centre is the mean energy of the middle 80% of its filled states, over all its element's atoms, and its marks are the means around their 10% and 90% points. Its count includes its share of the bonds, so a formally empty shell has one too.", "Energies are from the Fermi level, and states are counted down to −12 eV, or −17 for Ba 5p, In 5s and In 5p. A shell may have gaps between its marks, so its centre is a mean and needn't be a level. Weight in a distant band can pull a mark far out, and the centre too.", "Densities of states are of both spins, and are converged to about 5%, except beside narrow peaks and in dips. Those at the Fermi level are averaged over about 0.1 eV, so beside a steep edge they take in its tail.", "The rest of the states lies in shells that aren't named, such as most elements' outer s, or in no orbital, as between the atoms. Most metals' empty p shells aren't projected on, so their neighbours' counts and shares take in part of that weight.", "The empty d shells of Ba and Sr are projected on for the shares, and not for the counts.", "The d shells of Ba and Sr are wide enough to take in part of the neighbours' states, so their weight at the Fermi level can be too high.", "These states are calculated without spin–orbit coupling, which would split Ba 5p and In 5p."], "caution": "The crystal's structure or ground state is in some doubt; see the notes after the results.", "values": {"filled_shells": {"Ba 5p": {"electrons_per_atom": 6.0, "centre_eV": -14.91, "lower_mark_eV": -15.0, "upper_mark_eV": -14.8}, "Rh 4d": {"electrons_per_atom": 8.9, "centre_eV": -1.88, "lower_mark_eV": -2.3, "upper_mark_eV": -1.1}, "In 5s": {"electrons_per_atom": 1.5, "centre_eV": -5.25, "lower_mark_eV": -5.8, "upper_mark_eV": -3.1}, "In 5p": {"electrons_per_atom": 3.0, "centre_eV": -1.4, "lower_mark_eV": -2.6, "upper_mark_eV": -0.3}}, "states_at_the_fermi_level_per_eV_per_atom": 0.62, "mean_states_per_eV_per_atom_in_ranges_from_the_fermi_level": {"−1.5 to 0 eV": 0.75, "−0.3 to 0 eV": 0.61, "0 to 0.3 eV": 0.59, "0 to 1.5 eV": 0.9}, "shares_at_the_fermi_level_percent": {"Ba 5d": 28, "In 5p": 22, "Sr 4d": 21, "Rh 4d": 14, "In 5s": 1, "the rest": 14}, "states_at_the_fermi_level_per_eV_per_atom_of_its_element": {"Ba 5d": 0.88, "Sr 4d": 0.33, "Rh 4d": 0.42, "In 5s": 0.016, "In 5p": 0.68}}, "structure": {"cell": {"a": 5.75, "c": 5.429}, "sites": [["Ba", "1a", 0, 0, 0], ["Sr", "2e", 0, 0.5, 0.5], ["Rh", "1d", 0.5, 0.5, 0.5], ["In", "1c", 0.5, 0.5, 0]], "relaxed_in": "r²SCAN", "starting_structure": "a calculated one from the Alexandria database"}, "ground_state": {"method": "r²SCAN", "program": "our DFT code", "energy_above_hull_meV_per_atom": 97, "magnetic_order": "ferromagnetic"}, "notes_on_the_results": {"notes": ["Within 1.5 eV of the Fermi level the density of states, per eV and atom and averaged over about 0.1 eV, is highest (1.65) at +1.25 eV. Within 1.5 eV of the Fermi level it is lowest (0.52) at +0.30 eV.", "The remaining notes are on the crystal's structure and ground state.", "DFT often gives a metal weak moments that the real one lacks, so this one's may not be real."]}, "run_times": {"this_property": ["Our DFT code, r²SCAN single point with density of states, 8 runs (5 atoms, 12×12×12 k-mesh for the density of states, spin-polarised): from 17 s (252 k-points) to 2.4 min (10×10×10 k-mesh) on 16 vCPUs, summing to 7.8 min.", "Of these, the runs added for the analysis of the shells (methods run: r²SCAN) used 72 vCPU-minutes.", "Of these, the runs added for the analysis of the Fermi level (methods run: r²SCAN) used 53 vCPU-minutes.", "A calculation may also rest on runs that weren't added for it."]}}